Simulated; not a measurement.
{"series": "Core levels of the products of the adsorption of the chlorosilanes on bare cubic TaN(100), distorted", "what_changes": "the number of Cl", "about": "These values are gathered from the members' own records, and the series may have further members that aren't given here. A pair of members is compared in the methods that have both. The methods disagree on it if two put it in opposite orders, each by more than any stated margin, and it's otherwise too close to tell if one is within that margin. Signs are counted likewise. A percentage is null where the mean size is within the margin. Agreement between methods doesn't show that they're right.", "quantities": [{"quantity": "Si 2p3/2 binding energy from the Fermi level, in eV", "methods_and_checks": ["Plane-wave PAW DFT in VASP 6.6.1, as the difference of total energies with and without a core hole, corrected on a surface for the hole's periodic images. Each functional takes the same structure, which r²SCAN+rVV10 in our DFT code relaxed, mostly from a learned potential's proposal. Each element's binding energies are tied to one measured line, so the functionals' agreement on their size shows little, and it's their changes between members that test them. The runs have a frozen core, and on our test molecules r²SCAN's 2p shifts of Al, Si, P and S were on average 6 to 7% larger than all-electron PySCF's, by up to 0.6 eV, and some metals' were off by as large a share or more. A small shift whose initial- and final-state parts nearly cancel can be off by a larger one. A member with unlike atoms of an element gives the sort that its note names. Unless the quantity names an element, that atom can be of another element from one member to the next, as the one that binds comes first. Outside metals each face has its own zero, its vacuum level, so a change of binding energy between faces includes that of their potentials, and spectra wouldn't show it as it stands. Members can differ in their site and coverage, and their own records have the known errors."], "members": [{"member": "SiH4", "note": "2p3/2 of Si in SiH2, bonded to 2 H, and to N of the surface; its own record has a doubt; its sort is unchecked against measurements. Here the slab is probably too thin or too distorted, so Ta's lines may be off by 0.8 eV, which can be most of a shift, and others are less sure.", "r²SCAN": 100.82, "RPBE": 100.8, "PBEsol": 100.84}, {"member": "SiH3Cl", "note": "2p3/2 of Si in SiH2, bonded to 2 H, and to N of the surface; its own record has a doubt; its sort is unchecked against measurements. Here the slab is probably too thin or too distorted, so Ta's lines may be off by 0.8 eV, which can be most of a shift, and others are less sure.", "r²SCAN": 100.54, "RPBE": 100.53, "PBEsol": 100.58}, {"member": "SiH2Cl2", "note": "2p3/2 of Si in ClH2Si, bonded to 2 H and Cl, and to Ta of the surface; its own record has a doubt; its sort is unchecked against measurements. Here the slab is probably too thin or too distorted, so Ta's lines may be off by 0.8 eV, which can be most of a shift, and others are less sure.", "r²SCAN": 100.53, "RPBE": 100.5, "PBEsol": 100.48}, {"member": "SiHCl3", "note": "2p3/2 of Si in Cl2HSi, bonded to H and 2 Cl, and to Ta of the surface; its own record has a doubt; its sort is unchecked against measurements. Here the slab is probably too thin or too distorted, so Ta's lines may be off by 0.8 eV, which can be most of a shift, and others are less sure.", "r²SCAN": 101.45, "RPBE": 101.36, "PBEsol": 101.39}, {"member": "SiCl4", "note": "2p3/2 of Si, bonded to N of the surface; its own record has a doubt; its sort is unchecked against measurements. Here the slab is probably too thin or too distorted, so Ta's lines may be off by 0.8 eV, which can be most of a shift, and others are less sure.", "r²SCAN": 101.26, "RPBE": 101.23, "PBEsol": 101.26}], "agreement": {"margin": 0.1, "all methods": {"on_each_member's_sign": {"agree": 5, "disagree": 0}, "on_each_pair's_order": {"agree": 9, "disagree": 0, "too_close_to_tell": 1}}, "RPBE against r²SCAN": {"on_each_member's_sign": {"agree": 5, "disagree": 0}, "on_each_pair's_order": {"agree": 9, "disagree": 0, "too_close_to_tell": 1}, "mean_difference": -0.036, "mean_absolute_difference_as_percent_of_the_mean_size": 0.0, "mean_absolute_difference_in_changes_between_members_as_percent_of_their_mean_size": 6.6}, "PBEsol against r²SCAN": {"on_each_member's_sign": {"agree": 5, "disagree": 0}, "on_each_pair's_order": {"agree": 9, "disagree": 0, "too_close_to_tell": 1}, "mean_difference": -0.01, "mean_absolute_difference_as_percent_of_the_mean_size": 0.0, "mean_absolute_difference_in_changes_between_members_as_percent_of_their_mean_size": 10.5}}}, {"quantity": "shift of the named atom's line from the free molecule's, in eV", "methods_and_checks": ["Plane-wave PAW DFT in VASP 6.6.1, as the difference of total energies with and without a core hole, corrected on a surface for the hole's periodic images. Each functional takes the same structure, which r²SCAN+rVV10 in our DFT code relaxed, mostly from a learned potential's proposal. Each element's binding energies are tied to one measured line, so the functionals' agreement on their size shows little, and it's their changes between members that test them. The runs have a frozen core, and on our test molecules r²SCAN's 2p shifts of Al, Si, P and S were on average 6 to 7% larger than all-electron PySCF's, by up to 0.6 eV, and some metals' were off by as large a share or more. A small shift whose initial- and final-state parts nearly cancel can be off by a larger one. A member with unlike atoms of an element gives the sort that its note names. Unless the quantity names an element, that atom can be of another element from one member to the next, as the one that binds comes first. Outside metals each face has its own zero, its vacuum level, so a change of binding energy between faces includes that of their potentials, and spectra wouldn't show it as it stands. Members can differ in their site and coverage, and their own records have the known errors."], "members": [{"member": "SiH4", "note": "2p3/2 of Si in SiH2, bonded to 2 H, and to N of the surface; counted from free SiH4's Si bonded to 4 H; its own record has a doubt; its sort is unchecked against measurements. Here the slab is probably too thin or too distorted, so Ta's lines may be off by 0.8 eV, which can be most of a shift, and others are less sure.", "r²SCAN": -3.0, "RPBE": -3.12, "PBEsol": -2.77}, {"member": "SiH3Cl", "note": "2p3/2 of Si in SiH2, bonded to 2 H, and to N of the surface; counted from free SiH3Cl's Si bonded to 3 H and Cl; its own record has a doubt; its sort is unchecked against measurements. Here the slab is probably too thin or too distorted, so Ta's lines may be off by 0.8 eV, which can be most of a shift, and others are less sure.", "r²SCAN": -4.23, "RPBE": -4.25, "PBEsol": -3.93}, {"member": "SiH2Cl2", "note": "2p3/2 of Si in ClH2Si, bonded to 2 H and Cl, and to Ta of the surface; counted from free SiH2Cl2's Si bonded to 2 H and 2 Cl; its own record has a doubt; its sort is unchecked against measurements. Here the slab is probably too thin or too distorted, so Ta's lines may be off by 0.8 eV, which can be most of a shift, and others are less sure.", "r²SCAN": -5.04, "RPBE": -5.01, "PBEsol": -4.76}, {"member": "SiHCl3", "note": "2p3/2 of Si in Cl2HSi, bonded to H and 2 Cl, and to Ta of the surface; counted from free SiHCl3's Si bonded to H and 3 Cl; its own record has a doubt; its sort is unchecked against measurements. Here the slab is probably too thin or too distorted, so Ta's lines may be off by 0.8 eV, which can be most of a shift, and others are less sure.", "r²SCAN": -4.81, "RPBE": -4.77, "PBEsol": -4.5}, {"member": "SiCl4", "note": "2p3/2 of Si, bonded to N of the surface; counted from free SiCl4's Si bonded to 4 Cl; its own record has a doubt; its sort is unchecked against measurements. Here the slab is probably too thin or too distorted, so Ta's lines may be off by 0.8 eV, which can be most of a shift, and others are less sure.", "r²SCAN": -5.66, "RPBE": -5.5, "PBEsol": -5.24}], "agreement": {"margin": 0.1, "all methods": {"on_each_member's_sign": {"agree": 5, "disagree": 0}, "on_each_pair's_order": {"agree": 10, "disagree": 0}}, "RPBE against r²SCAN": {"on_each_member's_sign": {"agree": 5, "disagree": 0}, "on_each_pair's_order": {"agree": 10, "disagree": 0}, "mean_difference": 0.018, "mean_absolute_difference_as_percent_of_the_mean_size": 1.6, "mean_absolute_difference_in_changes_between_members_as_percent_of_their_mean_size": 10.1}, "PBEsol against r²SCAN": {"on_each_member's_sign": {"agree": 5, "disagree": 0}, "on_each_pair's_order": {"agree": 10, "disagree": 0}, "mean_difference": 0.308, "mean_absolute_difference_as_percent_of_the_mean_size": 6.8, "mean_absolute_difference_in_changes_between_members_as_percent_of_their_mean_size": 6.7}}}, {"quantity": "shift from the substrate's own line, of a surface atom that the species has changed, in eV", "methods_and_checks": ["Plane-wave PAW DFT in VASP 6.6.1, as the difference of total energies with and without a core hole, corrected on a surface for the hole's periodic images. Each functional takes the same structure, which r²SCAN+rVV10 in our DFT code relaxed, mostly from a learned potential's proposal. Each element's binding energies are tied to one measured line, so the functionals' agreement on their size shows little, and it's their changes between members that test them. The runs have a frozen core, and on our test molecules r²SCAN's 2p shifts of Al, Si, P and S were on average 6 to 7% larger than all-electron PySCF's, by up to 0.6 eV, and some metals' were off by as large a share or more. A small shift whose initial- and final-state parts nearly cancel can be off by a larger one. A member with unlike atoms of an element gives the sort that its note names. Unless the quantity names an element, that atom can be of another element from one member to the next, as the one that binds comes first. Outside metals each face has its own zero, its vacuum level, so a change of binding energy between faces includes that of their potentials, and spectra wouldn't show it as it stands. Members can differ in their site and coverage, and their own records have the known errors."], "members": [{"member": "SiH4", "note": "1s of surface N bonded to 5 Ta, and to Si of the species; its own record has a doubt; its sort is unchecked against measurements. Here the slab is probably too thin or too distorted, so Ta's lines may be off by 0.8 eV, which can be most of a shift, and others are less sure.", "r²SCAN": -0.49, "RPBE": -0.47, "PBEsol": -0.46}, {"member": "SiH3Cl", "note": "4f7/2 of surface Ta bonded to 5 N, and to Cl of the species; its own record has a doubt; its sort is unchecked against measurements. Here the slab is probably too thin or too distorted, so Ta's lines may be off by 0.8 eV, which can be most of a shift, and others are less sure.", "r²SCAN": 0.0, "RPBE": -0.06, "PBEsol": -0.08}, {"member": "SiH2Cl2", "note": "4f7/2 of surface Ta bonded to 5 N, and to Cl of the species; its own record has a doubt; its sort is unchecked against measurements. Here the slab is probably too thin or too distorted, so Ta's lines may be off by 0.8 eV, which can be most of a shift, and others are less sure.", "r²SCAN": -0.07, "RPBE": -0.1, "PBEsol": -0.11}, {"member": "SiHCl3", "note": "4f7/2 of surface Ta bonded to 5 N, and to Cl of the species; its own record has a doubt; its sort is unchecked against measurements. Here the slab is probably too thin or too distorted, so Ta's lines may be off by 0.8 eV, which can be most of a shift, and others are less sure.", "r²SCAN": 0.0, "RPBE": -0.04, "PBEsol": -0.05}, {"member": "SiCl4", "note": "4f7/2 of surface Ta bonded to 5 N, and to Cl of the species; its own record has a doubt; its sort is unchecked against measurements. Here the slab is probably too thin or too distorted, so Ta's lines may be off by 0.8 eV, which can be most of a shift, and others are less sure.", "r²SCAN": -0.05, "RPBE": -0.11, "PBEsol": -0.12}], "agreement": {"margin": 0.1, "all methods": {"on_each_member's_sign": {"agree": 1, "disagree": 0, "too_close_to_tell": 4}, "on_each_pair's_order": {"agree": 4, "disagree": 0, "too_close_to_tell": 6}}, "RPBE against r²SCAN": {"on_each_member's_sign": {"agree": 1, "disagree": 0, "too_close_to_tell": 4}, "on_each_pair's_order": {"agree": 4, "disagree": 0, "too_close_to_tell": 6}, "mean_difference": -0.034, "mean_absolute_difference_as_percent_of_the_mean_size": 34.4, "mean_absolute_difference_in_changes_between_members_as_percent_of_their_mean_size": 18.1}, "PBEsol against r²SCAN": {"on_each_member's_sign": {"agree": 1, "disagree": 0, "too_close_to_tell": 4}, "on_each_pair's_order": {"agree": 4, "disagree": 0, "too_close_to_tell": 6}, "mean_difference": -0.042, "mean_absolute_difference_as_percent_of_the_mean_size": 44.3, "mean_absolute_difference_in_changes_between_members_as_percent_of_their_mean_size": 23.8}}}, {"quantity": "Cl 2p3/2 binding energy from the Fermi level, in eV", "methods_and_checks": ["Plane-wave PAW DFT in VASP 6.6.1, as the difference of total energies with and without a core hole, corrected on a surface for the hole's periodic images. Each functional takes the same structure, which r²SCAN+rVV10 in our DFT code relaxed, mostly from a learned potential's proposal. Each element's binding energies are tied to one measured line, so the functionals' agreement on their size shows little, and it's their changes between members that test them. The runs have a frozen core, and on our test molecules r²SCAN's 2p shifts of Al, Si, P and S were on average 6 to 7% larger than all-electron PySCF's, by up to 0.6 eV, and some metals' were off by as large a share or more. A small shift whose initial- and final-state parts nearly cancel can be off by a larger one. A member with unlike atoms of an element gives the sort that its note names. Unless the quantity names an element, that atom can be of another element from one member to the next, as the one that binds comes first. Outside metals each face has its own zero, its vacuum level, so a change of binding energy between faces includes that of their potentials, and spectra wouldn't show it as it stands. Members can differ in their site and coverage, and their own records have the known errors."], "members": [{"member": "SiH3Cl", "note": "2p3/2 of Cl, bonded to Ta of the surface; its own record has a doubt; its sort is unchecked against measurements. Here the slab is probably too thin or too distorted, so Ta's lines may be off by 0.8 eV, which can be most of a shift, and others are less sure.", "r²SCAN": 198.41, "RPBE": 198.43, "PBEsol": 198.42}, {"member": "SiH2Cl2", "note": "2p3/2 of Cl, bonded to Ta of the surface; its own record has a doubt; its sort is unchecked against measurements. Here the slab is probably too thin or too distorted, so Ta's lines may be off by 0.8 eV, which can be most of a shift, and others are less sure.", "r²SCAN": 198.45, "RPBE": 198.46, "PBEsol": 198.42}, {"member": "SiHCl3", "note": "2p3/2 of Cl, bonded to Ta of the surface; its own record has a doubt; its sort is unchecked against measurements. Here the slab is probably too thin or too distorted, so Ta's lines may be off by 0.8 eV, which can be most of a shift, and others are less sure.", "r²SCAN": 198.5, "RPBE": 198.5, "PBEsol": 198.46}, {"member": "SiCl4", "note": "2p3/2 of Cl, bonded to Ta of the surface; its own record has a doubt; its sort is unchecked against measurements. Here the slab is probably too thin or too distorted, so Ta's lines may be off by 0.8 eV, which can be most of a shift, and others are less sure.", "r²SCAN": 198.85, "RPBE": 198.87, "PBEsol": 198.86}], "agreement": {"margin": 0.1, "all methods": {"on_each_member's_sign": {"agree": 4, "disagree": 0}, "on_each_pair's_order": {"agree": 3, "disagree": 0, "too_close_to_tell": 3}}, "RPBE against r²SCAN": {"on_each_member's_sign": {"agree": 4, "disagree": 0}, "on_each_pair's_order": {"agree": 3, "disagree": 0, "too_close_to_tell": 3}, "mean_difference": 0.0125, "mean_absolute_difference_as_percent_of_the_mean_size": 0.0, "mean_absolute_difference_in_changes_between_members_as_percent_of_their_mean_size": 5.1}, "PBEsol against r²SCAN": {"on_each_member's_sign": {"agree": 4, "disagree": 0}, "on_each_pair's_order": {"agree": 3, "disagree": 0, "too_close_to_tell": 3}, "mean_difference": -0.0125, "mean_absolute_difference_as_percent_of_the_mean_size": 0.0, "mean_absolute_difference_in_changes_between_members_as_percent_of_their_mean_size": 13.9}}}]}